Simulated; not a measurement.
{"formula": "C11H11N3", "space_group": "C2", "property": "Bader charges", "method": {"name": "r²SCAN+rVV10, with Bader's analysis of the density", "program": "our DFT code", "known_error": "In our tests on over 100 crystals, our DFT code's and VASP's mean charges of an element differed by 0.01 e in the median, and by about 0.3 e at most, in perchlorates, where our DFT code's match a calculation with all the electrons."}, "notes": ["Sites are numbered by element in the order of the structure's list, and are given only where an element's atoms differ by 0.05 e or more.", "A Bader charge is not an oxidation state: in a salt it's usually smaller, and in an alloy it also counts how the atoms share the space.", "Our own script averages the atoms' charges, and gives any maximum of the density on a bond between two like atoms of a non-metal or metalloid to those atoms.", "The remaining notes are on the crystal's structure and ground state.", "In a crystal of molecules, the gap in r²SCAN+rVV10 was typically 35 to 45% narrower than by G₀W₀ in our tests."], "values": {"mean_charges_e": {"C": 0.19, "H": 0.17, "N": -1.31}, "charges_of_unlike_sites_e": {"C1": -0.04, "C2": 0.43, "C3": 0.38, "C4": -0.06, "C5": 0.44, "C6": -0.04, "C7": 0.39, "C8": 0.7, "C9": -0.05, "C10": -0.06, "C11": -0.05, "H1": 0.43, "H2": 0.05, "H3": 0.44, "H4": 0.11, "H5": 0.49, "H6": 0.03, "H7": 0.06, "H8": 0.04, "H9": 0.06, "H10": 0.07, "H11": 0.1, "N1": -1.25, "N2": -1.34, "N3": -1.33}, "mean_basin_volumes_Å3": {"C": 10.5, "H": 5.7, "N": 15.3}}, "structure": {"cell": {"a": 17.85, "b": 5.444, "c": 11.28, "beta": 124.52}, "sites": [["C", "4c", 0.0813, 0, 0.4228], ["C", "4c", 0.0841, 0.0491, 0.3035], ["C", "4c", 0.0892, 0.4671, 0.7887], ["C", "4c", 0.1202, 0.1626, 0.5376], ["C", "4c", 0.1283, 0.2648, 0.3019], ["C", "4c", 0.1423, 0.6776, 0.831], ["C", "4c", 0.1478, 0.5253, 0.0217], ["C", "4c", 0.1612, 0.484, 0.1572], ["C", "4c", 0.1628, 0.3764, 0.5363], ["C", "4c", 0.167, 0.4255, 0.4193], ["C", "4c", 0.1792, 0.7152, 0.9777], ["H", "4c", 0.0241, 0.7307, 0.1939], ["H", "4c", 0.0479, 0.8341, 0.4235], ["H", "4c", 0.0617, 0.9238, 0.1179], ["H", "4c", 0.0477, 0.3787, 0.6851], ["H", "4c", 0.0626, 0.222, 0.9071], ["H", "4c", 0.1172, 0.1224, 0.6289], ["H", "4c", 0.1527, 0.7902, 0.7628], ["H", "4c", 0.1932, 0.5036, 0.6261], ["H", "4c", 0.2029, 0.6205, 0.2405], ["H", "4c", 0.2004, 0.592, 0.4196], ["H", "4c", 0.2228, 0.8637, 0.045], ["N", "4c", 0.0396, 0.9034, 0.1824], ["N", "4c", 0.0932, 0.3772, 0.9045], ["N", "4c", 0.1238, 0.2989, 0.1758]], "relaxed_in": "r²SCAN+rVV10", "starting_structure": "a measured one from the Crystallography Open Database"}, "ground_state": {"method": "r²SCAN+rVV10", "program": "our DFT code", "energy_above_hull_meV_per_atom": 181, "magnetic_order": "none"}, "run_times": {"this_property": ["Our DFT code, r²SCAN+rVV10 single point with Bader charges (50 atoms, 108 k-points): 31 s on 16 vCPUs (AMD EPYC)."]}}